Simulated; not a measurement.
{"formula": "Mg6Ni16Si7", "space_group": "Fm-3m", "property": "phonon spectrum", "method": {"name": "harmonic phonons by finite displacements in r²SCAN", "program": "The DFT code for the forces and phonopy 4.13 for the interpolation, with our own scripts for the force constants and sums", "known_error": "In our tests on crystals that r²SCAN makes metals without moments, the entropy at 298 K was typically 2% from the measured one and at worst 13% too low (13 crystals), the highest optical frequency at Γ, without any longitudinal shift, typically 4% and at worst 14% (14), and the zone's boundary wasn't tested."}, "notes": ["The force constants are from frozen waves at 3 distinct wavevectors, on a superlattice that is at least 15 Å across.", "The electrons are smeared by 0.15 eV, which weakens any anomaly that comes from the Fermi surface.", "The sums over the modes are given whether or not the crystal survives to each temperature, and leave out anharmonicity, thermal expansion and the electrons' part.", "The k-points can move a metal's low modes far: in our tests a denser mesh raised one by half in one metal, and made a large imaginary one real in another.", "An instability that the Fermi surface causes between the calculated wavevectors could be missed, as could a weak one to a uniform strain.", "The Debye temperature is that of a Debye spectrum with the same mean frequency, and can lie far from the usual one, which rests on the sound waves.", "The dispersion's lines are in the reciprocal axes of the conventional cell, and run from Γ up to the wave that doubles the primitive cell. A point with * is interpolated, which is least sure for the lowest branches, and can make a real mode imaginary."], "structure": {"cell": {"a": 11.206}, "sites": [["Mg", "24e", 0.2951, 0, 0], ["Ni", "32f", 0.118, 0.118, 0.118], ["Ni", "32f", 0.3314, 0.3314, 0.3314], ["Si", "4a", 0, 0, 0], ["Si", "24d", 0, 0.25, 0.25]], "relaxed_in": "r²SCAN", "starting_structure": "a calculated one from the Materials Project"}, "values": {"has_imaginary_modes": false, "highest_frequency_cm-1": 435, "optical_frequencies_at_gamma_cm-1": [136, 136, 136, 137, 137, 141, 141, 141, 146, 146, 146, 151, 151, 156, 156, 156, 177, 177, 177, 178, 178, 178, 182, 182, 187, 203, 203, 203, 204, 204, 204, 207, 207, 207, 211, 217, 217, 218, 218, 218, 227, 227, 227, 228, 228, 228, 237, 237, 237, 238, 241, 265, 265, 267, 267, 267, 272, 275, 275, 275, 278, 278, 278, 292, 292, 292, 298, 298, 298, 344, 344, 344, 355, 355, 355, 393, 393, 393, 425, 434, 434, 435, 435, 435], "frequencies_at_zone_boundary_cm-1": {"L": [89, 89, 96, 96, 128, 131, 133, 133, 138, 141, 141, 146, 146, 156, 156, 156, 163, 163, 163, 165, 172, 172, 175, 179, 179, 184, 184, 191, 192, 195, 195, 197, 203, 203, 207, 209, 213, 213, 215, 215, 220, 222, 222, 223, 227, 227, 231, 233, 241, 241, 245, 246, 246, 248, 248, 250, 251, 258, 258, 258, 264, 271, 271, 278, 278, 278, 297, 298, 298, 303, 303, 312, 349, 349, 351, 352, 352, 353, 390, 392, 392, 428, 429, 433, 433, 434, 434], "X": [94, 94, 111, 111, 114, 120, 134, 136, 136, 145, 145, 147, 151, 155, 158, 158, 162, 162, 162, 167, 168, 169, 169, 177, 178, 184, 184, 188, 188, 188, 195, 196, 204, 208, 210, 212, 212, 214, 214, 218, 218, 219, 223, 223, 227, 229, 234, 234, 234, 240, 241, 245, 245, 246, 246, 248, 251, 257, 257, 259, 262, 270, 281, 281, 284, 292, 293, 294, 294, 295, 308, 308, 335, 339, 352, 352, 362, 362, 390, 391, 391, 427, 427, 432, 433, 434, 434]}, "dispersion_cm-1": {"(ζ, 0, 0)": {"ζ = 0": [0, 0, 0, 136, 136, 136, 137, 137, 141, 141, 141, 146, 146, 146, 151, 151, 156, 156, 156, 177, 177, 177, 178, 178, 178, 182, 182, 187, 203, 203, 203, 204, 204, 204, 207, 207, 207, 211, 217, 217, 218, 218, 218, 227, 227, 227, 228, 228, 228, 237, 237, 237, 238, 241, 265, 265, 267, 267, 267, 272, 275, 275, 275, 279, 279, 279, 292, 292, 292, 297, 297, 297, 344, 344, 344, 355, 355, 355, 393, 393, 393, 425, 434, 434, 435, 435, 435], "ζ = 1/2*": [57, 57, 96, 122, 126, 126, 129, 136, 141, 141, 147, 148, 148, 153, 156, 156, 158, 159, 162, 167, 173, 173, 174, 176, 177, 177, 179, 194, 195, 195, 195, 202, 202, 204, 204, 216, 216, 216, 217, 219, 219, 219, 223, 226, 226, 228, 231, 231, 234, 236, 236, 240, 241, 252, 253, 260, 260, 260, 262, 263, 263, 272, 273, 283, 283, 286, 290, 290, 293, 301, 306, 306, 339, 348, 350, 350, 358, 358, 392, 392, 392, 426, 431, 433, 434, 435, 435], "ζ = 1": [94, 94, 111, 111, 114, 120, 134, 136, 136, 145, 145, 147, 151, 155, 158, 158, 162, 162, 162, 167, 168, 169, 169, 177, 178, 184, 184, 188, 188, 188, 195, 196, 204, 208, 210, 212, 212, 214, 214, 218, 218, 219, 223, 223, 227, 229, 234, 234, 234, 240, 241, 245, 245, 246, 246, 248, 251, 257, 257, 259, 262, 270, 281, 281, 284, 292, 293, 294, 294, 295, 308, 308, 335, 339, 352, 352, 362, 362, 390, 391, 391, 427, 427, 432, 433, 434, 434]}, "(ζ, ζ, 0)": {"ζ = 0": [0, 0, 0, 136, 136, 136, 137, 137, 141, 141, 141, 146, 146, 146, 151, 151, 156, 156, 156, 177, 177, 177, 178, 178, 178, 182, 182, 187, 203, 203, 203, 204, 204, 204, 207, 207, 207, 211, 217, 217, 218, 218, 218, 227, 227, 227, 228, 228, 228, 237, 237, 237, 238, 241, 265, 265, 267, 267, 267, 272, 275, 275, 275, 279, 279, 279, 292, 292, 292, 297, 297, 297, 344, 344, 344, 355, 355, 355, 393, 393, 393, 425, 434, 434, 435, 435, 435], "ζ = 1/2*": [77, 78, 114, 114, 118, 124, 127, 135, 141, 141, 142, 148, 149, 152, 155, 157, 158, 163, 163, 167, 168, 172, 174, 177, 181, 182, 185, 192, 193, 195, 199, 200, 201, 202, 203, 210, 215, 216, 218, 218, 219, 220, 222, 226, 228, 229, 231, 232, 234, 237, 245, 245, 246, 247, 251, 253, 255, 255, 259, 260, 265, 266, 267, 282, 283, 288, 290, 292, 298, 303, 307, 309, 342, 345, 351, 351, 355, 358, 391, 391, 392, 427, 430, 433, 433, 434, 434], "ζ = 1": [94, 94, 111, 111, 114, 120, 134, 136, 136, 145, 145, 147, 151, 155, 158, 158, 162, 162, 162, 167, 168, 169, 169, 177, 178, 184, 184, 188, 188, 188, 195, 196, 204, 208, 210, 212, 212, 214, 214, 218, 218, 219, 223, 223, 227, 229, 234, 234, 234, 240, 241, 245, 245, 246, 246, 248, 251, 257, 257, 259, 262, 270, 281, 281, 284, 292, 293, 294, 294, 295, 308, 308, 335, 339, 352, 352, 362, 362, 390, 391, 391, 427, 427, 432, 433, 434, 434]}, "(ζ, ζ, ζ)": {"ζ = 0": [0, 0, 0, 136, 136, 136, 137, 137, 141, 141, 141, 146, 146, 146, 151, 151, 156, 156, 156, 177, 177, 177, 178, 178, 178, 182, 182, 187, 203, 203, 203, 204, 204, 204, 207, 207, 207, 211, 217, 217, 218, 218, 218, 227, 227, 227, 228, 228, 228, 237, 237, 237, 238, 241, 265, 265, 267, 267, 267, 272, 275, 275, 275, 279, 279, 279, 292, 292, 292, 297, 297, 297, 344, 344, 344, 355, 355, 355, 393, 393, 393, 425, 434, 434, 435, 435, 435], "ζ = 1/4*": [49, 49, 84, 122, 122, 133, 135, 135, 138, 142, 142, 150, 150, 153, 153, 156, 156, 158, 158, 172, 172, 172, 173, 177, 177, 185, 185, 187, 198, 198, 200, 202, 204, 204, 207, 210, 210, 211, 218, 218, 221, 222, 222, 226, 226, 227, 227, 233, 233, 238, 240, 240, 242, 244, 259, 259, 259, 264, 264, 264, 268, 272, 272, 280, 280, 281, 291, 294, 294, 302, 302, 307, 346, 346, 348, 354, 354, 354, 392, 393, 393, 426, 433, 434, 434, 434, 434], "ζ = 1/2": [89, 89, 96, 96, 128, 131, 133, 133, 138, 141, 141, 146, 146, 156, 156, 156, 163, 163, 163, 165, 172, 172, 175, 179, 179, 184, 184, 191, 192, 195, 195, 197, 203, 203, 207, 209, 213, 213, 215, 215, 220, 222, 222, 223, 227, 227, 231, 233, 241, 241, 245, 246, 246, 248, 248, 250, 251, 258, 258, 258, 264, 271, 271, 278, 278, 278, 297, 298, 298, 303, 303, 312, 349, 349, 351, 352, 352, 353, 390, 392, 392, 428, 429, 433, 433, 434, 434]}}, "density_of_states": {"bin_width_cm-1": 25, "percent_of_modes": [0, 0, 1, 2, 4, 8, 11, 11, 13, 13, 10, 7, 3, 3, 4, 3, 0, 7]}, "mean_frequency_cm-1": 238, "mean_frequency_by_element_cm-1": {"Mg": 250, "Ni": 199, "Si": 318}, "debye_temperature_of_the_mean_frequency_K": 457, "widest_gap_cm-1": 32, "branch_groups": [{"branches": 72, "range_cm-1": [0, 312], "kinetic_energy_percent": {"Ni": 63, "Mg": 23, "Si": 14}}, {"branches": 6, "range_cm-1": [335, 362], "kinetic_energy_percent": {"Si": 64, "Mg": 20, "Ni": 16}}, {"branches": 3, "range_cm-1": [390, 393], "kinetic_energy_percent": {"Si": 76, "Ni": 24}}, {"branches": 6, "range_cm-1": [425, 435], "kinetic_energy_percent": {"Si": 84, "Ni": 16}}], "zero_point_energy_meV_per_atom": 44.3, "vibrational_free_energy_meV_per_atom": {"50 K": 44, "100 K": 43, "200 K": 31, "298 K": 10, "600 K": -95, "1000 K": -294}, "vibrational_entropy_J_per_K_mol_atoms": {"50 K": 0.9, "100 K": 5.6, "200 K": 16.3, "298 K": 24.7, "600 K": 41.0, "1000 K": 53.5}, "isochoric_heat_capacity_J_per_K_mol_atoms": {"50 K": 3.0, "100 K": 11.1, "200 K": 19.4, "298 K": 22.1, "600 K": 24.2, "1000 K": 24.7}, "isochoric_specific_heat_at_298_K_J_per_g_K": 0.501, "mean_on_site_force_constant_N_per_m": {"Mg": 94, "Ni": 153, "Si": 182}, "rms_displacement_along_one_axis_at_298_K_Å": {"Mg": 0.082, "Ni": 0.069, "Si": 0.068}, "rms_displacement_along_one_axis_at_0_K_Å": {"Mg": 0.055, "Ni": 0.04, "Si": 0.046}}, "ground_state": {"method": "r²SCAN", "program": "dft", "energy_above_hull_meV_per_atom": 0, "magnetic_order": "none"}, "notes_on_the_results": {"notes": ["The zone's boundary is listed only where a wave doubles the cell. The softest mode there has 78% of its kinetic energy on Ni and 14% on Si, and moves the atoms mostly across the wavevector. Ni moves furthest."]}, "run_times": {"this_property": ["r²SCAN single point, 29 runs: from 29 s (29 atoms, 8×8×8 k-mesh) to 15 min (58 atoms, 256 k-points) on 16 vCPUs (AMD EPYC), summing to 3.9 h.", "phonopy, phonon spectrum and thermal properties from given force constants (29 atoms): 2 s on 4 vCPUs (Intel Xeon).", "phonopy, phonon density of states from given force constants (29 atoms): 2 s on 4 vCPUs (Intel Xeon).", "phonopy, phonon dispersion from given force constants (29 atoms): 1 s on 4 vCPUs (Intel Xeon).", "Together these used 62 vCPU-hours."]}}